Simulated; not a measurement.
{"fragment": "AlCl", "formula": "AlCl", "covered_by": "O*, 9 in the cell, or 8.9 a nm²", "face": "RhAl(110)", "about": "Part of a network of reactions for the thermal atomic layer deposition of RhAl on itself. The slab was cut from the crystal at rev-vdW-DF2's lattice (a = 2.990 Å), and is 6.4 Å thick, with its lowest 50% of atoms held and Al and Rh outermost. In rev-vdW-DF2 it had the lowest surface energy of 8 endings of 5 low-index faces that aren't polar, each in its smallest cell, at chemical potentials midway between those of the film's equilibria with its two neighbouring solids. In rev-vdW-DF2's tests of this slab with Cl, CO and an adatom, a finer k-mesh than the energies' moved an energy of adsorption by up to 0.04 eV (2.3%), a wider cell (where the site was the same) by 0.009 eV (0.5%), and more held layers by 0.06 eV (3.7%), where the percentages are of those energies' mean size.", "method": "Plane-wave PAW DFT in our DFT code. rev-vdW-DF2 made the structures and vibrations, from starts that learned potentials proposed, and r²SCAN+rVV10, optB88-vdW and RPBE are single points on those structures. optB88-vdW is close kin to rev-vdW-DF2, so their agreement shows little. RPBE has no dispersion, so it binds large fragments too weakly, to the slab and to each other. A star marks what is adsorbed. Energies are electronic, with no zero-point energy unless they say so. PET-MAD ran with D3 dispersion. The slab is Al32Rh32, with its lowest 32 atoms held, in a cell of 1.01 nm² by 25 Å, with a dipole correction. Its k-mesh is 2×2 shifted for structures and 3×3 for energies, which are extrapolated from a Gaussian smearing of 0.2 eV. Each energy had a search for lower electronic states. rev-vdW-DF2's also tested for a magnet, and the other methods have spin only where it found one. In a bond or a structure the slab's atoms are marked (s) and the layer's (l), and z is from the slab's highest atom under the layer alone. Atoms count as bonded within 1.22 times the sum of their covalent radii plus 0.1 Å, and hollows of different stacking aren't told apart. Wavenumbers are with the slab held still, so by the reduced mass the stretch of a bond to one of its atoms is too low, by up to about half where that atom is much the lighter. The layer is held still too, so the stretch of a heavy atom's bond to one of its light atoms can be several times too low. The layer's copies are spectators, and whatever the equation names is added to them. Every structure has that same count, which stay whole on the slab but are arranged anew, and its energy is taken against the layer alone, as its own search arranged it, which needn't be the lowest way. What is added can squeeze the spectators into the rest of a small cell, which can cost more than on a wide face at this coverage. Only a metal atom that is added, bare or in a complex, may bond to spectators, and not if one of its ligands is their like. Any other bond to one counts as another species, and so as another step. Whether such a layer would form, or last at a process's temperature, isn't tested here.", "the_layer_alone_in_rev-vdW-DF2": {"copies_by_their_bonds": {"O to 2 Al and 1 Rh": 8, "O to 2 Al": 1}, "it_rebuilds_the_face": "It moves atoms of the slab by up to about 1.4 Å."}, "known_errors": ["Against 9 binding energies of H, O and small molecules on Ru, Rh and Ir, derived from measurements, the mean absolute error was 0.33 eV (29% of the mean size) in rev-vdW-DF2, 0.49 (43%) in r²SCAN+rVV10, 0.33 (29%) in optB88-vdW and 0.29 (25%) in RPBE. In rev-vdW-DF2, all of them were too strong. RPBE's error is mostly that of NH₃ and two alkanes, which it binds too weakly or not at all. In rev-vdW-DF2, 7 differences between them of over 0.2 eV (0.61 on average) were 25% off, and 100% had the right sign. So rev-vdW-DF2 missed our pass mark (0.2 eV and 25%, with differences under 50% off and 85% right in sign). Trends between faces are barely tested. No measured case had a halogen, a precursor or a large ligand, or was on Mo or a compound.", "In all 26 whole reactions that were checked against tabulated enthalpies (of metal halides, carbonyls and RuO₄), all four methods put the way from the gaseous precursor to the film too far uphill, by a mean 1.6 to 1.9 eV a molecule (47% to 57% of the mean size). Their spread doesn't show this error, and how it's shared among the steps is unknown.", "That check is of clean faces. Among spectators only two values were checked, water's binding among O on Ru and CO's barrier to burning among O on Rh (with 0.44 of a layer, against the measured 0.5), and the mean absolute error was 0.18 eV (20% of the mean size) in rev-vdW-DF2, 0.33 (37%) in r²SCAN+rVV10, 0.18 (21%) in optB88-vdW and 0.27 (30%) in RPBE. These are too few for a pass.", "A lower arrangement may exist. A fragment that is no step's reactant has seldom had such a start.", "Of 161 random states and tops on covered faces, a search twice as long from another seed found one lower by over 0.1 eV for 29 (18%), by 1.12 eV at most, and only a higher one for 25. It found one for 1 of the 2 that had none.", "In 14 random cases with no spin in the narrower cells, VASP's r²SCAN+rVV10 gave the saddles' heights over their two ends within 0.008 eV of this program's on average (1.0% of their mean size), and 0.04 eV at worst."], "search": "The learned potential PET-MAD relaxed 120 starts, and then 64 changes to the lowest. Some were set aside, as one of the slab's atoms left its site (6 starts); it broke up (5 starts). Another learned potential relaxed the lowest again. DFT relaxed 1 of the proposed structures.", "reaction": "AlCl(g) → AlCl*", "its_energy_eV": {"covered": {"rev-vdW-DF2": -4.51, "r²SCAN+rVV10": -5.05, "optB88-vdW": -4.43, "RPBE": -3.98, "range": "1.07 eV, 24% of their mean size (0.62 eV without RPBE)", "signs": "agree"}, "clean": {"rev-vdW-DF2": -3.03, "r²SCAN+rVV10": -3.56, "optB88-vdW": -2.96, "RPBE": -2.67}}, "rise_from_the_clean_face_eV": {"rev-vdW-DF2": -1.48, "r²SCAN+rVV10": -1.49, "optB88-vdW": -1.46, "RPBE": -1.31, "range": "0.18 eV, 13% of their mean size (0.03 eV without RPBE)", "signs": "agree"}, "in_rev-vdW-DF2": {"bonded": "Al to 2 Al; Al to a spectator's O (×3)", "bonded_on_the_clean_face": "Al to 2 Al and 2 Rh", "bonds_to_the_slab_Å": {"Al1–Al(s)": [2.74, 3.17]}, "own_bonds_Å": {"Al1–Cl2": 2.09}, "bader_charge_e": 1.69, "bader_charges_e": {"Al1": 2.49, "Cl2": -0.8}, "work_function_eV": {"the_layer_alone": 5.78, "with_it": 6.29}, "wavenumbers_cm-1": "68 77 230 310 489 610", "to_the_nearest_spectators_Å": ["Al1–O(l) 1.71", "Al1–O(l) 1.88", "Al1–O(l) 1.88"], "structure_Å": "Al1 0.00 0.00 1.27; Cl2 0.98 -0.69 2.99; Al(s) -2.44 1.73 0.22; Al(s) 0.87 -0.62 -1.25; O(l) -1.39 0.98 1.33; O(l) -0.30 -1.38 0.03; O(l) 1.20 0.74 0.03"}, "notes_on_the_results": {"doubts": ["AlCl*, with the layer, moves an atom of the slab by about 1.54 Å, so it doesn't simply lie on the face as that was cut."]}, "run_times": ["a search for a fragment's layers with the learned potential PET-MAD (82 atoms): 1,553 s on 16 vCPUs (AMD EPYC).", "anneals by molecular dynamics, and relaxations with a learned potential, and not DFT (73 atoms): 100 s on one shared H100.", "relaxations with a learned potential, and not DFT, 2 runs (73 to 75 atoms): 1 to 2 s each on one shared H100.", "rev-vdW-DF2 relaxation of a slab in our DFT code, 6 runs (73 to 75 atoms): 47 to 113 s each on 16 vCPUs (AMD EPYC, Intel Xeon).", "rev-vdW-DF2 single point on a slab in our DFT code, with a search for lower electronic states, 4 runs (73 to 75 atoms): 42 to 497 s each on 16 vCPUs (AMD EPYC, Intel Xeon).", "a search for a fragment's poses with the learned potential PET-MAD (66 atoms): 91 s on 16 vCPUs (AMD EPYC).", "a search for a fragment's poses among spectators with the learned potential PET-MAD (75 atoms): 326 s on 16 vCPUs (AMD EPYC).", "r²SCAN+rVV10 single point on a slab in our DFT code, with a search for lower electronic states, 2 runs (73 to 75 atoms): 145 to 280 s each on 16 vCPUs (AMD EPYC, Intel Xeon).", "optB88-vdW single point on a slab in our DFT code, with a search for lower electronic states, 2 runs (73 to 75 atoms): 28 to 30 s each on 16 vCPUs (AMD EPYC).", "RPBE single point on a slab in our DFT code, with a search for lower electronic states, 2 runs (73 to 75 atoms): 28 to 62 s each on 16 vCPUs (AMD EPYC, Intel Xeon).", "rev-vdW-DF2 force constants of an adsorbate by finite differences in our DFT code (75 atoms): 137 s on 16 vCPUs (AMD EPYC)."]}